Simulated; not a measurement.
{"formula": "Sr3Pd2Sb3", "space_group": "Cmcm", "property": "relaxed structure and formation energy", "method": {"name": "r²SCAN+rVV10", "program": "dft"}, "notes": ["A learned potential took the relaxation's first steps, and DFT finished it. No distortion of lower symmetry was looked for, except any that an order of spins or orbitals brings, so the crystal may be unstable against one.", "The values with spin–orbit coupling rest on a further run, with no atom moved. All the others leave it out.", "The hull is built from a list of measured and predicted phases of these elements, in the same method. Most of those were relaxed by a learned potential and then loosely by DFT, which in a few left the potential's cell as it was.", "In our tests the cohesive energies of 22 transition metals missed by 0.4 eV per atom on average, and a compound carries its elements' errors in proportion.", "The states at the Fermi level are averaged over about 0.1 eV.", "A label such as Sr1 counts that element's sites, in the structure's order.", "The formation energy is relative to fcc Sr (ferromagnetic in r²SCAN+rVV10, unlike the real metal; the moments lower that metal by about 8 meV per Sr atom), fcc Pd (ferromagnetic in r²SCAN+rVV10, unlike the real metal; the moments lower that metal by about 10 meV per Pd atom) and rhombohedral Sb.", "Our list of phases has no other structure of this formula, so none was compared."], "values": {"formation_energy_eV_per_atom": -1.031, "energy_above_hull_meV_per_atom": 13, "cohesive_energy_eV_per_atom": 3.92, "band_gap_eV": 0.0, "states_at_fermi_level_per_eV_per_atom": 0.28, "unenhanced_sommerfeld_coefficient_mJ_per_K2_per_mol_of_atoms": 0.65, "density_g_per_cm3": 6.53, "volume_Å3_per_atom": 26.74, "magnetic_order": "none", "formation_energy_with_spin_orbit_eV_per_atom": -1.03, "band_gap_with_spin_orbit_eV": 0.0, "states_at_fermi_level_with_spin_orbit_per_eV_per_atom": 0.28, "dimensions_of_bonding": 3, "is_polar": false, "nearest_neighbours_Å": {"Pd–Sb": 2.71, "Sr–Sb": 3.28}, "neighbours": {"Sr1": "5 Sb (2 at 3.28, 2 at 3.38 and 1 at 3.44 Å), 4 Pd at 3.49 Å and 6 Sr (2 at 3.91 and 4 at 4.09 Å)", "Sr2": "7 Sb at 3.32 to 3.58 Å, 4 Pd (1 at 3.34, 2 at 3.37 and 1 at 3.50 Å) and 4 Sr (1 at 3.91, 1 at 4.03 and 2 at 4.09 Å)", "Pd": "4 Sb (2 at 2.71, 1 at 2.82 and 1 at 2.91 Å) and 6 Sr at 3.34 to 3.50 Å", "Sb1": "2 Pd at 2.82 Å (119° apart) and 7 Sr (2 at 3.28, 4 at 3.38 and 1 at 3.44 Å)", "Sb2": "3 Pd (2 at 2.71 and 1 at 2.91 Å), 1 Sb at 3.02 Å and 6 Sr at 3.32 to 3.58 Å"}, "lowest_mixture_of_other_formulas": [{"formula": "SrPdSb", "space_group": "P-6m2", "share_of_atoms": 0.375, "formation_energy_eV_per_atom": -1.0, "structure_is_by_analogy": true}, {"formula": "Sr3Pd4Sb4", "space_group": "Immm", "share_of_atoms": 0.344, "formation_energy_eV_per_atom": -0.922, "structure_is_from": "Alexandria"}, {"formula": "Sr5Sb4", "space_group": "Cmce", "share_of_atoms": 0.281, "formation_energy_eV_per_atom": -1.254, "structure_is_by_analogy": true}], "energy_above_that_mixture_meV_per_atom": 13}, "structure": {"cell": {"a": 4.734, "b": 11.429, "c": 15.817}, "sites": [["Sr", "4c", 0, 0.1283, 0.25], ["Sr", "8f", 0, 0.4103, 0.1096], ["Pd", "8f", 0, 0.2982, 0.5965], ["Sb", "4c", 0, 0.8274, 0.25], ["Sb", "8f", 0, 0.1222, 0.0362]], "relaxed_in": "r²SCAN+rVV10", "before_relaxation": {"source": "a calculated one from the Alexandria database", "space_group": "Cmcm", "cell": {"a": 4.774, "b": 11.555, "c": 15.994}, "sites": [["Sr", "4c", 0, 0.1302, 0.25], ["Sr", "8f", 0, 0.4114, 0.1095], ["Pd", "8f", 0, 0.2966, 0.5972], ["Sb", "4c", 0, 0.8292, 0.25], ["Sb", "8f", 0, 0.1238, 0.0359]]}}, "notes_on_the_results": {"notes": ["The relaxed crystal is itself among the listed phases, one from Alexandria.", "No moments survive from a start with parallel spins.", "Its electrons could fill whole bands, but these overlap the next by at least 1.60 eV."], "on_the_method": {"known_error": "On compounds with a large volume per atom in our tests, it missed measured formation enthalpies by 0.06 eV per atom and volumes by 1.7% on average. Its competing phases and elements may have used any of our builds. Put on one zero, their energies agreed within 0.13 meV per atom in nine of ten, but about one magnetic run in fifty ended in another state."}}, "run_times": {"relaxation_and_ground_state": ["The learned potential PET-MAD, first guess at the structure, which DFT may not use (16 atoms): 14 s on 4 vCPUs (Intel Xeon).", "r²SCAN+rVV10 single point (16 atoms, 24 k-points, spin-polarised): 27 s on 4 vCPUs (AMD EPYC).", "r²SCAN+rVV10 single point, 3 runs (16 atoms): from 11 s (96 k-points, light settings) to 18 s (288 k-points) on 16 vCPUs (AMD EPYC), summing to 43 s.", "r²SCAN+rVV10 relaxation (16 atoms, 96 k-points, 7 steps): 19 s on 16 vCPUs (AMD EPYC).", "r²SCAN+rVV10 single point with band energies (16 atoms, 120 k-points, bands at 112 k-points): 26 s on 16 vCPUs (AMD EPYC).", "r²SCAN+rVV10 single point with density of states (16 atoms, 54 k-points, 432-point k-mesh for the density of states): 21 s on 16 vCPUs (AMD EPYC).", "r²SCAN+rVV10+SOC single point with density of states (16 atoms, 54 k-points, 432-point k-mesh for the density of states): 64 s on 16 vCPUs (AMD EPYC).", "Together these used 49 vCPU-minutes."]}}